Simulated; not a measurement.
{"formula": "Ca2Si", "space_group": "P6_3/mmc", "property": "plasma frequency and Fermi velocity", "method": {"name": "r²SCAN", "program": "The DFT code and BoltzTraP2 26.3.1", "known_error": "In our tests on 28 metals, its plasma frequencies missed the measured ones by 13% in the median and were mostly too high, most of all in the magnets Fe and FeSn, at 1.7 and 2.6 times the measured."}, "notes": ["BoltzTraP2 interpolated the bands from 700 irreducible k-points. The sums over the Fermi surface are at 300 K, without spin–orbit coupling. The plasma frequency is Drude's, unscreened. All electrons are taken to have one mean free path λ, which isn't calculated. Correlations that make electrons heavier are left out."], "caution": "Some of these results are doubtful; see the notes after them.", "values": {"plasma_frequency_eV": 1.17, "rms_fermi_velocity_1e5_m_per_s": 4.59, "resistivity_times_mean_free_path_1e-16_ohm_m2": 173, "lowest_plasma_frequency_eV": 1.12, "highest_plasma_frequency_eV": 1.27, "resistivity_times_mean_free_path_along_best_axis_1e-16_ohm_m2": 160, "resistivity_times_mean_free_path_along_worst_axis_1e-16_ohm_m2": 180}, "structure": {"cell": {"a": 5.074, "c": 6.991}, "sites": [["Ca", "2a", 0, 0, 0], ["Ca", "2c", "1/3", "2/3", 0.25], ["Si", "2d", "1/3", "2/3", 0.75]], "relaxed_in": "r²SCAN", "starting_structure": "a calculated one from the Alexandria database"}, "ground_state": {"method": "r²SCAN", "program": "dft", "energy_above_hull_meV_per_atom": 54, "magnetic_order": "none"}, "notes_on_the_results": {"notes": ["The plasma frequency is 1.12 eV in the ab plane and 1.27 along c, with a root mean square of 1.17. On their own k-mesh, these sums have 0.065 states per eV and atom at the Fermi level.", "The resistivity times λ is 180 × 10⁻¹⁶ Ω m² in the ab plane and 160 along c, with a harmonic mean of 173.", "In this method it has few carriers, whose number rests on a slight overlap of the bands, so these figures are only rough.", "The remaining notes are on the crystal's structure and ground state.", "The crystal lies 54 meV per atom above another structure of this formula, one from the Materials Project in space group Pnma."]}, "run_times": {"this_property": ["r²SCAN single point with band energies, 2 runs (6 atoms, 384 k-points): 10 s (bands at 126 k-points) and 11 s (bands at 48 k-points) on 4 vCPUs (Intel Xeon).", "r²SCAN single point with band energies, 5 runs (6 atoms, 384 k-points): from 6 s (bands at 320 k-points) to 9 s (bands at 700 k-points) on 16 vCPUs (Intel Xeon), summing to 37 s.", "BoltzTraP2, band interpolation and Boltzmann transport, 4 runs (6 atoms, 2 bands): from 3 s (48 irreducible k-points) to 5 s (700 irreducible k-points) on 4 vCPUs (AMD EPYC), summing to 14 s.", "Together these used 12 vCPU-minutes."]}}